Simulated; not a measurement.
{"material": "amorphous MgZnO₂ on 4H-SiC", "family": "amorphous insulators on GaN and silicon carbide", "design": {"channel": "4H-SiC", "host": "Mg", "guest": "Zn", "share": 0.5, "nitrogen": 0}, "what": "one cell of amorphous MgZnO₂", "formula": "Mg34Zn34O68", "method": "Quenched from the melt with the learned potential PET-MAD, which also gave the vibrations, and relaxed with its cell in r²SCAN (our DFT code). The gap with vibrations is from one snapshot, so its difference from the gap at rest is noisy. A gap is at Γ. It passes over one filled level for every 20 anions, and up to as many empty ones that are spread over fewer than ten atoms. The optical permittivity is from r²SCAN in VASP.", "check_against_measurements": {"summary": "Barriers for holes were compared with 18 photoemission values from three groups, mostly of simple oxides on GaN. A change of insulator within one group's values was 0.63 eV off, against 1.03 eV for predicting no change, but among the metal oxides alone it was hardly better than predicting no change. Barriers for electrons failed the same check (1.6 eV off, no better than no change), and oxynitrides, the interface's own dipole and the other properties are unchecked.", "properties": {"barrier for holes": {"bar": "missed, with an error in a change of 0.63 eV, where 0.5 was allowed and predicting no change gives 1.03", "least_change_taken_as_resolved": "0.65 eV"}}, "failed": {"barrier for electrons": "an error in a change of 1.63 eV, against a bar of 0.50 and 1.60 for predicting no change"}}, "known_limit": "Against 12 measured cases on GaN and SiC, ten of this method's conduction edges were within about 0.8 eV, as often high as low. MgO's was about 3 eV too low, and that of an oxide of Al and Ti 1.5 eV too high. So a change in the barrier for electrons between insulators was no better than predicting none.", "caveats": ["By our own rule, a cell is partly crystallised if its cations' strongest Bragg peak is over half a perfect crystal's. Glassy ones have 0.15 to 0.4 of it, and some lie between.", "The hybrid's gaps of these glasses can miss those of real films by about 2 eV either way. Silica's is 9.9 eV against a measured 8.9 (Afanas'ev and Stesmans, 2000), and MgO's barriers on GaN are 2.3 eV for holes and 0.1 for electrons, against a measured 1.2 and 2.8 (Supardan and colleagues, 2019)."], "quench_ps": 14.4, "partly_crystallised": false, "density_g_cm3": 4.344, "optical_permittivity_zz": 3.557, "gap_ev": {"r2scan": 2.042, "hse06": 3.176, "dielectric_dependent_pbe0": 4.199, "dielectric_dependent_pbe0_with_vibrations": 3.901}, "cations": {"Mg": {"anions_around": 4.647, "median_bond_angstrom": 2.039}, "Zn": {"anions_around": 3.971, "median_bond_angstrom": 1.992}}, "largest_force_left_ev_angstrom": 0.034, "structure_from_learned_potential": {"lattice_angstrom": [[11.707, 0.0, 0.0], [0.0, 11.707, 0.0], [0.0, 0.0, 11.707]], "sites_fractional": [["O", 0.5017, 0.1521, 0.4416], ["O", 0.0595, 0.951, 0.4028], ["O", 0.9965, 0.5999, 0.9887], ["Zn", 0.9001, 0.6382, 0.8494], ["O", 0.8436, 0.3562, 0.6137], ["Mg", 0.3668, 0.6946, 0.5942], ["Mg", 0.4888, 0.9496, 0.2211], ["O", 0.528, 0.7005, 0.532], ["O", 0.6559, 0.5378, 0.3282], ["O", 0.8873, 0.8168, 0.8357], ["Zn", 0.2217, 0.2848, 0.3387], ["Mg", 0.5557, 0.8677, 0.5257], ["Mg", 0.5461, 0.6569, 0.369], ["O", 0.3396, 0.9732, 0.8121], ["Mg", 0.9818, 0.9039, 0.9524], ["Mg", 0.9091, 0.1142, 0.8473], ["O", 0.1406, 0.8782, 0.6768], ["Mg", 0.4532, 0.6905, 0.143], ["Zn", 0.2392, 0.8234, 0.7953], ["Zn", 0.6649, 0.6734, 0.6304], ["Mg", 0.4499, 0.9934, 0.9692], ["O", 0.3833, 0.7402, 0.7658], ["Zn", 0.1387, 0.0882, 0.442], ["O", 0.0066, 0.8295, 0.1087], ["O", 0.0269, 0.6393, 0.7356], ["Mg", 0.3226, 0.8047, 0.3539], ["O", 0.2629, 0.5326, 0.8012], ["O", 0.0677, 0.2365, 0.3995], ["Zn", 0.6938, 0.8649, 0.3162], ["O", 0.8617, 0.874, 0.3066], ["O", 0.2915, 0.0315, 0.0366], ["O", 0.7412, 0.7279, 0.0375], ["Mg", 0.1454, 0.3913, 0.1363], ["O", 0.6419, 0.1957, 0.6288], ["Zn", 0.5899, 0.3938, 0.34], ["O", 0.4815, 0.9752, 0.6341], ["Zn", 0.785, 0.217, 0.339], ["Zn", 0.8556, 0.9697, 0.1719], ["Zn", 0.3719, 0.1441, 0.7811], ["Mg", 0.811, 0.1897, 0.6281], ["Zn", 0.0017, 0.238, 0.2509], ["Zn", 0.1116, 0.7062, 0.0269], ["Mg", 0.282, 0.8607, 0.0689], ["O", 0.9617, 0.1719, 0.698], ["O", 0.6408, 0.3917, 0.8248], ["Mg", 0.0931, 0.5171, 0.8457], ["Mg", 0.6663, 0.5199, 0.9522], ["O", 0.9254, 0.9298, 0.6142], ["O", 0.385, 0.6495, 0.298], ["O", 0.818, 0.1271, 0.4712], ["O", 0.511, 0.1243, 0.8728], ["O", 0.4265, 0.3366, 0.9894], ["O", 0.1955, 0.4744, 0.2806], ["Mg", 0.1238, 0.5865, 0.423], ["O", 0.8601, 0.0155, 0.0092], ["Zn", 0.6505, 0.0964, 0.4857], ["O", 0.0054, 0.7092, 0.4962], ["Mg", 0.856, 0.4581, 0.2258], ["O", 0.7344, 0.6097, 0.825], ["Mg", 0.7797, 0.4629, 0.7409], ["Zn", 0.2312, 0.6208, 0.2122], ["Zn", 0.5892, 0.0796, 0.726], ["O", 0.6582, 0.9721, 0.1795], ["O", 0.2139, 0.2355, 0.1698], ["Zn", 0.1982, 0.0319, 0.9034], ["O", 0.2984, 0.3407, 0.4761], ["O", 0.1537, 0.4085, 0.9702], ["Mg", 0.5756, 0.2721, 0.9262], ["O", 0.0482, 0.0225, 0.8523], ["O", 0.6022, 0.7482, 0.235], ["Zn", 0.3302, 0.6416, 0.8948], ["Mg", 0.4577, 0.2147, 0.2936], ["Mg", 0.3388, 0.485, 0.382], ["O", 0.2542, 0.901, 0.2297], ["O", 0.2884, 0.673, 0.0608], ["Mg", 0.8496, 0.1848, 0.064], ["Zn", 0.8936, 0.6968, 0.0952], ["O", 0.4656, 0.899, 0.376], ["Zn", 0.9844, 0.3323, 0.7177], ["O", 0.2505, 0.2053, 0.8871], ["Zn", 0.3956, 0.0289, 0.448], ["O", 0.2913, 0.8328, 0.5164], ["Zn", 0.7215, 0.7731, 0.8718], ["Zn", 0.0903, 0.8723, 0.2524], ["Mg", 0.6258, 0.8375, 0.0785], ["Mg", 0.2922, 0.3744, 0.858], ["Mg", 0.5737, 0.338, 0.682], ["O", 0.696, 0.9313, 0.4688], ["O", 0.7579, 0.0603, 0.7787], ["O", 0.2734, 0.5809, 0.514], ["O", 0.7749, 0.4725, 0.0728], ["Zn", 0.7897, 0.9161, 0.7007], ["O", 0.9289, 0.4497, 0.8254], ["O", 0.2018, 0.0976, 0.6018], ["O", 0.6338, 0.2467, 0.2752], ["O", 0.5717, 0.402, 0.5196], ["O", 0.286, 0.1168, 0.3606], ["O", 0.8775, 0.1361, 0.2189], ["Mg", 0.9509, 0.5851, 0.5951], ["Mg", 0.2666, 0.0682, 0.2028], ["O", 0.1236, 0.7101, 0.3027], ["Mg", 0.9951, 0.7997, 0.7008], ["Zn", 0.2375, 0.2599, 0.6162], ["Zn", 0.9634, 0.3458, 0.48], ["Mg", 0.8792, 0.9676, 0.4543], ["Zn", 0.1203, 0.8309, 0.5082], ["O", 0.6533, 0.8195, 0.7044], ["Zn", 0.099, 0.2581, 0.9203], ["O", 0.839, 0.3742, 0.3702], ["Zn", 0.624, 0.1352, 0.1546], ["O", 0.6896, 0.1863, 0.0152], ["O", 0.4513, 0.854, 0.0852], ["O", 0.8645, 0.6239, 0.2394], ["O", 0.4325, 0.383, 0.2718], ["O", 0.0534, 0.4749, 0.526], ["O", 0.5968, 0.9029, 0.9174], ["O", 0.5426, 0.5674, 0.069], ["O", 0.1526, 0.358, 0.7208], ["O", 0.9804, 0.368, 0.1547], ["Mg", 0.6952, 0.6108, 0.1737], ["Mg", 0.0554, 0.0338, 0.6799], ["Mg", 0.3321, 0.2055, 0.0419], ["O", 0.4032, 0.2823, 0.6936], ["Mg", 0.9226, 0.4211, 0.996], ["Zn", 0.3004, 0.9609, 0.6337], ["O", 0.7821, 0.5722, 0.5941], ["Zn", 0.1997, 0.4898, 0.628], ["Zn", 0.7381, 0.4532, 0.4855], ["Zn", 0.7039, 0.0325, 0.9372], ["O", 0.1676, 0.8332, 0.941], ["O", 0.4488, 0.1092, 0.1651], ["O", 0.9427, 0.2467, 0.9461], ["Mg", 0.9391, 0.7267, 0.3412], ["Zn", 0.4651, 0.4318, 0.117], ["Mg", 0.5002, 0.8641, 0.7715], ["Zn", 0.4484, 0.2855, 0.5216]]}, "structure_after_r2scan": {"lattice_angstrom": [[11.441, 0.303, -0.304], [0.303, 12.041, -0.05], [-0.304, -0.05, 11.496]], "sites_fractional": [["O", 0.5208, 0.1505, 0.4025], ["O", 0.0658, 0.9531, 0.4214], ["O", 0.0054, 0.6055, 0.9896], ["Zn", 0.8944, 0.6358, 0.8518], ["O", 0.8452, 0.3496, 0.6141], ["Mg", 0.3812, 0.6782, 0.5915], ["Mg", 0.4778, 0.954, 0.2179], ["O", 0.5375, 0.6983, 0.5315], ["O", 0.6739, 0.5348, 0.3173], ["O", 0.8902, 0.8038, 0.8344], ["Zn", 0.2317, 0.2626, 0.3609], ["Mg", 0.5603, 0.8603, 0.5312], ["Mg", 0.5666, 0.65, 0.3717], ["O", 0.342, 0.9377, 0.8157], ["Mg", 0.9917, 0.892, 0.9499], ["Mg", 0.9005, 0.1109, 0.8594], ["O", 0.1387, 0.8603, 0.6811], ["Mg", 0.4543, 0.6951, 0.1476], ["Zn", 0.2475, 0.8025, 0.8016], ["Zn", 0.665, 0.6672, 0.6512], ["Mg", 0.436, 0.9868, 0.9561], ["O", 0.4017, 0.7171, 0.7635], ["Zn", 0.1363, 0.0907, 0.4694], ["O", 0.0073, 0.8495, 0.1227], ["O", 0.0152, 0.6202, 0.7285], ["Mg", 0.3396, 0.8097, 0.3638], ["O", 0.2424, 0.5587, 0.8595], ["O", 0.0682, 0.2381, 0.4109], ["Zn", 0.6951, 0.8608, 0.3175], ["O", 0.8631, 0.8732, 0.3113], ["O", 0.2822, 0.0281, 0.0393], ["O", 0.7539, 0.7277, 0.0408], ["Mg", 0.1525, 0.3976, 0.1532], ["O", 0.6065, 0.2287, 0.6266], ["Zn", 0.6788, 0.3972, 0.2248], ["O", 0.4729, 0.9837, 0.6167], ["Zn", 0.807, 0.2014, 0.3322], ["Zn", 0.8767, 0.9592, 0.1686], ["Zn", 0.3211, 0.1703, 0.7443], ["Mg", 0.7934, 0.193, 0.6321], ["Zn", 0.0231, 0.2312, 0.2367], ["Zn", 0.1564, 0.6649, 0.9823], ["Mg", 0.2704, 0.8576, 0.0721], ["O", 0.9537, 0.1727, 0.715], ["O", 0.6255, 0.4019, 0.8228], ["Mg", 0.0695, 0.4929, 0.8683], ["Mg", 0.6527, 0.5239, 0.9398], ["O", 0.921, 0.9402, 0.6265], ["O", 0.4004, 0.6495, 0.3147], ["O", 0.8134, 0.1202, 0.4746], ["O", 0.4675, 0.1264, 0.8453], ["O", 0.4116, 0.3289, 0.9868], ["O", 0.2203, 0.4851, 0.2866], ["Mg", 0.1463, 0.5627, 0.4233], ["O", 0.8487, 0.01, 0.001], ["Zn", 0.6578, 0.0725, 0.4549], ["O", 0.9797, 0.7303, 0.5204], ["Mg", 0.9156, 0.4747, 0.2959], ["O", 0.7218, 0.6143, 0.8186], ["Mg", 0.7739, 0.4563, 0.7358], ["Zn", 0.2355, 0.6352, 0.2327], ["Zn", 0.5616, 0.0992, 0.7079], ["O", 0.6492, 0.9649, 0.1833], ["O", 0.2013, 0.2318, 0.1831], ["Zn", 0.2027, 0.0287, 0.8895], ["O", 0.3335, 0.3414, 0.4612], ["O", 0.1493, 0.3922, 0.9843], ["Mg", 0.5481, 0.2678, 0.8993], ["O", 0.0433, 0.0164, 0.8624], ["O", 0.6117, 0.7398, 0.2329], ["Zn", 0.392, 0.6212, 0.896], ["Mg", 0.5042, 0.2362, 0.2601], ["Mg", 0.3905, 0.4716, 0.3679], ["O", 0.261, 0.9039, 0.2371], ["O", 0.2882, 0.6834, 0.0908], ["Mg", 0.8223, 0.1674, 0.0738], ["Zn", 0.9246, 0.7082, 0.0988], ["O", 0.4767, 0.9038, 0.3768], ["Zn", 0.9879, 0.3247, 0.7247], ["O", 0.2273, 0.2006, 0.8849], ["Zn", 0.4116, 0.0391, 0.4567], ["O", 0.3029, 0.816, 0.526], ["Zn", 0.727, 0.7808, 0.8738], ["Zn", 0.099, 0.8795, 0.2694], ["Mg", 0.6262, 0.8346, 0.0789], ["Mg", 0.2771, 0.3723, 0.866], ["Mg", 0.5337, 0.3775, 0.6812], ["O", 0.7049, 0.9195, 0.4806], ["O", 0.7381, 0.0698, 0.7559], ["O", 0.2624, 0.5614, 0.5615], ["O", 0.742, 0.4686, 0.0824], ["Zn", 0.7704, 0.9254, 0.6754], ["O", 0.9109, 0.4385, 0.8481], ["O", 0.2074, 0.0892, 0.6361], ["O", 0.6718, 0.233, 0.2192], ["O", 0.5421, 0.4365, 0.5156], ["O", 0.2755, 0.1014, 0.378], ["O", 0.9074, 0.1212, 0.2188], ["Mg", 0.9343, 0.5853, 0.573], ["Mg", 0.2608, 0.0691, 0.2096], ["O", 0.1324, 0.7171, 0.3408], ["Mg", 0.9845, 0.793, 0.6886], ["Zn", 0.2638, 0.3862, 0.6054], ["Zn", 0.953, 0.3382, 0.4855], ["Mg", 0.8905, 0.9618, 0.4595], ["Zn", 0.1273, 0.8157, 0.5114], ["O", 0.6493, 0.8238, 0.7006], ["Zn", 0.0822, 0.2488, 0.9464], ["O", 0.8175, 0.3604, 0.3643], ["Zn", 0.612, 0.1093, 0.1208], ["O", 0.6678, 0.1732, 0.9856], ["O", 0.4484, 0.8528, 0.0819], ["O", 0.8933, 0.6269, 0.2398], ["O", 0.4752, 0.3941, 0.2432], ["O", 0.0033, 0.4921, 0.4516], ["O", 0.5935, 0.9024, 0.9165], ["O", 0.5046, 0.5799, 0.0192], ["O", 0.1372, 0.4003, 0.7208], ["O", 0.9863, 0.3808, 0.1762], ["Mg", 0.7296, 0.6192, 0.1786], ["Mg", 0.0491, 0.0287, 0.692], ["Mg", 0.3249, 0.1978, 0.0389], ["O", 0.3782, 0.3296, 0.7268], ["Mg", 0.8961, 0.4037, 0.0208], ["Zn", 0.2941, 0.9446, 0.6364], ["O", 0.771, 0.5589, 0.5908], ["Zn", 0.1735, 0.5746, 0.6971], ["Zn", 0.7087, 0.4542, 0.4706], ["Zn", 0.6958, 0.0244, 0.912], ["O", 0.1606, 0.8184, 0.9385], ["O", 0.4428, 0.117, 0.1605], ["O", 0.9252, 0.2382, 0.975], ["Mg", 0.9503, 0.732, 0.3524], ["Zn", 0.4565, 0.4436, 0.089], ["Mg", 0.496, 0.8604, 0.77], ["Zn", 0.5003, 0.2816, 0.4946]]}, "run_times": ["r²SCAN and HSE06 on the channel's crystal in our DFT code (8 atoms): 8 s on 16 vCPUs (Intel Xeon).", "melt, quench and vibrations of the glass with PET-MAD, 6 runs (136 atoms): 1,378 to 4,436 s each on 4 vCPUs (AMD EPYC, Intel Xeon).", "r²SCAN relaxation of the glass in our DFT code, 6 runs (136 atoms): 295 to 636 s each on 16 vCPUs (AMD EPYC, Intel Xeon).", "levels of the glass in our DFT code, once with HSE06 and twice with dielectric-dependent PBE0, 6 runs (136 atoms): 418 to 1,185 s each on 16 vCPUs (AMD EPYC, Intel Xeon).", "melt and quench of the insulator on the channel with PET-MAD, 10 runs (308 atoms): 1,078 to 2,075 s each on 16 vCPUs (AMD EPYC, Intel Xeon).", "r²SCAN relaxation of the stack in our DFT code, 10 runs (404 atoms): 194 to 737 s each on 16 vCPUs (AMD EPYC, Intel Xeon)."]}